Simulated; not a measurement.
{"formula": "C26H36Cd2N2S6", "space_group": "P-1", "property": "surface energy and band edges", "of": {"face": "(0 0 1)", "terminations": ["S (out of CS), with H at 0.25 Å, CdH2 (out of CdCH6) at 0.76 Å, C at 1.24 Å, 2 C at 1.43 Å, C at 1.60 Å, HS at 2.18 Å, 2 C at 2.36 Å, 2 C at 2.70 Å, HS at 2.88 Å, H at 3.34 Å, C at 3.45 Å, 2 C at 3.62 Å, C at 3.81 Å, CdCH6 at 4.31 Å, H at 4.81 Å, CS at 5.09 Å and CNH2 at 5.31 Å beneath it as cut", "H, with CH4 (out of CdCH6) at 0.98 Å, C (out of CS) at 1.80 Å and CNH2 at 1.98 Å beneath it as cut"]}, "method": {"name": "r²SCAN+rVV10 on a slab, with HSE06 for the band edges that are marked so", "program": "dft", "known_error": "In our tests on ten faces, ionisation energies were on average 0.4 eV off in HSE06 and 0.8 in r²SCAN, and up to 1.1 and 1.7 too low (MgO), and seven faces' affinities 0.3 and 0.4 eV off on average, and up to 0.9 and 1.2; the surface energy is untested."}, "notes": ["The band edges are the crystal's own, and leave out the face's states in the gap, which either side may hold.", "The cut isn't flat, but goes round some atoms.", "The cut breaks 1.3 Cd–S (2.50 Å) bonds per nm², for the two new faces together.", "The slab's two sides differ, so its energy and stress are their means, and any pair of numbers is in the order of the terminations.", "The slab is bare and stoichiometric. A learned potential (PET-OMat) chose its cut and starting positions, from which r²SCAN+rVV10 relaxed it, with its middle held. A reconstruction may have been missed.", "The remaining notes are on the crystal's structure and ground state.", "The gap in r²SCAN+rVV10 is typically 20 to 30% too narrow, by our tests."], "caution": "Some of these results are doubtful; see the notes after them.", "structure": {"cell": {"a": 8.664, "b": 9.319, "c": 11.225, "alpha": 105.24, "beta": 107.44, "gamma": 102.08}, "sites": [["N", "2i", 0.1419, 0.0478, 0.2813], ["H", "2i", 0.0521, 0.8782, 0.8257], ["H", "2i", 0.0116, 0.1878, 0.8032], ["H", "2i", 0.1059, -0.0281, 0.7177], ["H", "2i", 0.0283, 0.8972, 0.0805], ["H", "2i", 0.0386, 0.2235, 0.3509], ["H", "2i", 0.1229, 0.4206, 0.1917], ["H", "2i", 0.1342, 0.501, 0.8345], ["H", "2i", 0.1941, 0.8472, 0.185], ["H", "2i", 0.1132, 0.9517, 0.427], ["H", "2i", 0.2471, 0.1501, 0.4914], ["H", "2i", 0.2507, 0.5959, 0.4593], ["H", "2i", 0.3348, 0.8067, 0.7726], ["H", "2i", 0.2278, 0.1547, 0.1584], ["H", "2i", 0.3124, 0.2719, 0.3309], ["H", "2i", 0.3686, 0.7229, 0.9648], ["H", "2i", 0.3219, 0.9945, 0.4225], ["H", "2i", 0.4446, 0.6462, 0.3459], ["H", "2i", 0.386, 0.111, 0.2742], ["Cd", "2i", 0.4031, 0.3669, 0.829], ["C", "2i", -0.0052, 0.1101, 0.2716], ["C", "2i", 0.069, 0.455, 0.1072], ["C", "2i", 0.0764, 0.5002, 0.9078], ["C", "2i", 0.0844, 0.8891, 0.1782], ["C", "2i", 0.1477, 0.4541, 0.0152], ["C", "2i", 0.2119, 1.0354, 0.4161], ["C", "2i", 0.2773, 0.1547, 0.2598], ["C", "2i", 0.3599, 0.5532, 0.4775], ["C", "2i", 0.407, 0.8929, 0.8719], ["C", "2i", 0.3858, 0.4711, 0.5663], ["C", "2i", 0.4273, 0.8449, 0.9812], ["C", "2i", 0.4788, 0.0497, 0.8887], ["C", "2i", 0.4707, 0.581, 0.4128], ["S", "2i", 0.2351, 0.4341, 0.6397], ["S", "2i", 0.3243, 0.3835, 0.0348], ["S", "2i", 0.4504, 0.1082, 0.7481]], "relaxed_in": "r²SCAN+rVV10", "starting_structure": "a measured one from the Crystallography Open Database", "slab": {"atoms": 216, "thickness_A": 30.1, "surface_cell": {"a": 8.66, "b": 9.32, "gamma": 102.1}}}, "values": {"mean_surface_energy_J_per_m2": 0.28, "ionisation_energy_eV": [5.13, 3.93], "electron_affinity_eV": [2.25, 1.05], "ionisation_energy_hse06_eV": [5.47, 4.28], "electron_affinity_hse06_eV": [1.9, 0.71], "filled_surface_states_above_valence_top_eV": 0.57, "empty_surface_states_below_conduction_bottom_eV": 0.42, "mean_tensile_surface_stress_averaged_over_directions_N_per_m": 0.1, "outer_atoms_move_out_from_slab_middle_A": [{"S": 0.11}, {"H": -0.3}]}, "ground_state": {"method": "r²SCAN+rVV10", "program": "dft", "energy_above_hull_meV_per_atom": 146, "magnetic_order": "none"}, "notes_on_the_results": {"notes": ["Relaxing moves H atoms by up to 1.7 Å, so the values are of a face that has rearranged, and may no longer end as it was cut.", "The lowest of the face's empty states lies only 1.47 eV under the lower of the two vacuum levels. If it's on that side, it may reach well outside the face.", "Another cut of this face, which the learned potential puts about as low or lower, wasn't calculated to the end or failed a check.", "The remaining notes are on the crystal's structure and ground state.", "The crystal's relaxation moved far from the starting structure.", "Its volume ends 6% smaller than in the measured structure from which it began."]}, "run_times": {"this_property": ["The learned potential PET-OMat, first guess at the structure, which DFT may not use (72 atoms): 45 s on 4 vCPUs (AMD EPYC).", "The learned potential PET-OMat, screening and relaxations of candidate slabs, 6 runs: from 9 s (at most 128 atoms) to 41 min (at most 200 atoms, 11 faces) on 16 vCPUs, summing to 59 min.", "r²SCAN+rVV10 relaxation in a fixed cell, 6 runs (4 k-points, cell with vacuum): from 1.9 min (144 atoms, 14 steps) to 4.0 min (216 atoms, 16 steps) on 16 vCPUs (AMD EPYC), summing to 18 min.", "r²SCAN+rVV10 single point, 17 runs: from 13 s (72 atoms, 20 k-points) to 7.6 min (216 atoms, 42 k-points, cell with vacuum) on 16 vCPUs (AMD EPYC), summing to 22 min.", "r²SCAN+rVV10 single point with band energies, 5 runs: from 8 s (72 atoms, 12 k-points, bands at 1 k-point) to 3.1 min (216 atoms, 9 k-points, bands at 17 k-points, cell with vacuum) on 16 vCPUs (AMD EPYC), summing to 7.7 min.", "HSE06 single point with band energies (72 atoms, 12 k-points, bands at 3 k-points): 57 s on 32 vCPUs (AMD EPYC).", "HSE06 single point, 3 runs (144 atoms, 4 k-points, cell with vacuum): 1.9 to 3.6 min each on 16 vCPUs (AMD EPYC), summing to 7.8 min.", "Together these used 31 vCPU-hours.", "These runs were for 4 cuts of its faces together."]}}